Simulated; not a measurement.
{"formula": "KFeAlF6", "space_group": "C2/c", "property": "band gap", "method": {"name": "HSE06, without phonons or spin–orbit coupling", "program": "dft", "known_error": "In our tests on 44 magnetic insulators of 3d metals, HSE06 missed the measured gap, mostly an edge of absorption, by 0.7 eV on average, and was usually too wide."}, "notes": ["HSE06's band edges were sought on its k-mesh, at points where the ground state's bands lie at or near their edges, and where its own levels pointed to a narrower gap. So a place that symmetry doesn't fix is usually taken from those bands, and is only rough.", "Excitations within a partly filled d shell can absorb light far below this gap.", "Coordinates of k are in the reciprocal axes of the conventional cell.", "The remaining notes are on the crystal's structure and ground state.", "The crystal's structure is within 0.1 Å of space group P-31c.", "r²SCAN+U can choose the wrong magnetic order, or give one to a crystal that really has none.", "With a U, an order of the d orbitals can distort a crystal far more than it really does."], "caution": "The crystal's structure or ground state is in some doubt; see the notes after the results.", "structure": {"cell": {"a": 5.246, "b": 9.124, "c": 11.172, "beta": 90.02}, "sites": [["K", "4a", 0, 0, 0], ["Fe", "4e", 0, 0.3337, 0.25], ["Al", "4e", 0, 0.6668, 0.25], ["F", "8f", 0.1223, 0.4821, 0.6583], ["F", "8f", 0.1563, 0.1989, 0.6568], ["F", "8f", 0.212, 0.1774, 0.1598]], "relaxed_in": "r²SCAN+U (U = 2.5 eV on Fe)", "starting_structure": "a calculated one from the Alexandria database"}, "values": {"band_gap_eV": 4.32, "gap_type": "direct", "valence_top_at": "near k = (0.62, 0, 0.3)", "conduction_bottom_at": "near k = (0.62, 0, 0.3)", "least_direct_gap_eV": 4.32, "sizes_of_the_largest_moments_within_atomic_spheres_μB": {"Fe": 3.51}}, "ground_state": {"method": "r²SCAN+U", "program": "dft", "energy_above_hull_meV_per_atom": 16, "band_gap_eV": 3.49, "magnetic_order": "ferromagnetic", "kind_of_order_is_decided_in_this_method": false}, "notes_on_the_results": {"notes": ["Both edges belong to the minority spin.", "The remaining notes are on the crystal's structure and ground state.", "The crystal's relaxation began in space group P-31c with 18 atoms in the primitive cell, and didn't keep that symmetry.", "The magnetic order is undecided, since the lowest states are too close to rank with confidence."]}, "run_times": {"this_property": ["HSE06 single point with band energies (18 atoms, 24 k-points, bands at 6 k-points, spin-polarised): 1.8 min on 16 vCPUs (Intel Xeon)."]}}